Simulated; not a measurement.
{"formula": "C17H12BrClN2O", "space_group": "P-1", "property": "effective masses", "method": {"name": "r²SCAN+rVV10 without spin–orbit coupling or phonons, as the bare bands' conductivity masses, averaged over each edge's carriers at 300 K", "program": "The DFT code and BoltzTraP2 26.3.1"}, "notes": ["A carrier's mass is the harmonic mean over directions.", "The distance to the next band is the least at one k-point, among the states within 0.1 eV of the edge.", "A density-of-states mass gives the effective density of states at 300 K, and can lie under the conductivity mass where a band isn't parabolic.", "Values are capped at 50 mₑ. A heavier mass is only rough, and the interpolation's noise can make it far too light.", "Coordinates of k are in the reciprocal axes of the conventional cell.", "The remaining notes are on the crystal's structure and ground state.", "In a crystal of molecules, the gap in r²SCAN+rVV10 was typically 35 to 45% narrower than by G₀W₀ in our tests."], "structure": {"cell": {"a": 6.554, "b": 9.96, "c": 11.943, "alpha": 108.66, "beta": 95.96, "gamma": 94.81}, "sites": [["C", "2i", -0.0052, 0.1999, 0.1147], ["C", "2i", 0.0074, 0.8885, 0.2635], ["C", "2i", 0.0278, 0.8913, 0.5813], ["C", "2i", 0.091, 0.2459, 0.8345], ["C", "2i", 0.1151, 0.0129, 0.6751], ["C", "2i", 0.1138, 0.177, 0.0222], ["C", "2i", 0.1524, 0.7151, 0.9094], ["C", "2i", 0.1851, 0.1309, 0.4501], ["C", "2i", 0.2217, 0.9151, 0.2949], ["C", "2i", 0.2889, 0.0965, 1.0039], ["C", "2i", 0.3114, 0.0364, 0.3881], ["C", "2i", 0.3169, 0.6575, 0.8424], ["C", "2i", 0.3607, 0.6943, 0.7433], ["C", "2i", 0.3671, 0.4541, 0.2826], ["C", "2i", 0.4062, 0.4927, 0.1842], ["C", "2i", 0.4345, 0.563, 0.8767], ["C", "2i", 0.5173, 0.6379, 0.6799], ["H", "2i", 0.0172, 0.1612, 0.1893], ["H", "2i", 0.0375, 0.3403, 0.8194], ["H", "2i", 0.1231, 0.8164, 0.5312], ["H", "2i", 0.2586, 0.2543, 0.8399], ["H", "2i", 0.281, 0.0327, 0.7015], ["H", "2i", 0.2713, 0.7671, 0.7147], ["H", "2i", 0.3193, 0.8404, 0.2464], ["H", "2i", 0.3143, 0.564, 0.1548], ["H", "2i", 0.3285, 0.0473, 0.0727], ["H", "2i", 0.3976, 0.5334, 0.9525], ["H", "2i", 0.4773, 0.0568, 0.4147], ["H", "2i", 0.4524, 0.336, 0.3985], ["O", "2i", 0.3886, 0.0819, 0.9207], ["N", "2i", 0.0359, 0.2484, 0.9502], ["N", "2i", 0.1249, 0.6873, 0.0106], ["Br", "2i", 0.1504, 0.5292, 0.3683], ["Cl", "2i", 0.2969, 0.2776, 0.5713]], "relaxed_in": "r²SCAN+rVV10", "starting_structure": "a measured one from the Crystallography Open Database"}, "values": {"electron_mass_mₑ": 24, "electron_masses_by_direction_mₑ": {"at 2° from a": 13, "at 5° from b": 23, "at 4° from the normal to the ab plane": "over 50"}, "electron_density_of_states_mass_mₑ": 9.2, "effective_density_of_conduction_states_at_300_K_per_cm3": 7e+20, "conduction_bottom_at": "zone-boundary point k = (0, 0.5, 0)", "distance_to_the_next_conduction_band_eV": 0.16, "hole_mass_mₑ": 3.5, "hole_masses_by_direction_mₑ": {"at 4° from a": 1.3, "at 13° from [011]": 14, "at 10° from [01−1]": "over 50"}, "hole_density_of_states_mass_mₑ": 5.2, "effective_density_of_valence_states_at_300_K_per_cm3": 2.9e+20, "valence_top_at": "Γ", "distance_to_the_next_valence_band_eV": 0.0}, "ground_state": {"method": "r²SCAN+rVV10", "program": "dft", "energy_above_hull_meV_per_atom": 318, "magnetic_order": "none"}, "notes_on_the_results": {"notes": ["Electrons, whose edge lies at the zone-boundary point k = (0, 0.5, 0): 13.1 mₑ at 2° from a, 22.6 at 5° from b and 210 at 4° from the normal to the ab plane, with a harmonic mean of 23.9. Their density-of-states mass, with all bands and valleys, is 9.16 mₑ. At the edge's own wavevector, the next band lies 0.23 eV higher. Among the states within 0.1 eV of the edge, that vertical distance falls to about 0.16 eV.", "Holes, whose edge lies at Γ: 1.29 mₑ at 4° from a, 13.9 at 13° from [011] and 65 at 10° from [01−1], with a harmonic mean of 3.48. Their density-of-states mass, with all bands and valleys, is 5.15 mₑ. At the edge's own wavevector, the next band lies 0.05 eV lower. Among the states within 0.1 eV of the edge, that vertical distance falls to zero.", "The remaining notes are on the crystal's structure and ground state.", "Its volume ends 7% smaller than in the measured structure from which it began. The calculation leaves out thermal and zero-point expansion."], "on_the_method": {"known_error": "We have no test on crystals of molecules or on bands as narrow as its electrons' and holes', whose masses depend strongly on the functional, and whose real carriers often hop as small polarons."}}, "run_times": {"this_property": ["r²SCAN+rVV10 single point with band energies, 4 runs (68 atoms, 16 k-points): from 28 s (bands at 50 k-points) to 54 s (bands at 320 k-points) on 16 vCPUs (AMD EPYC), summing to 2.8 min.", "BoltzTraP2, band interpolation and Boltzmann transport (68 atoms, 5 bands, 197 irreducible k-points): 4 s on 4 vCPUs (Intel Xeon).", "Together these used 45 vCPU-minutes."]}}